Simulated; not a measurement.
{"formula": "Mg5Rh6Sn", "space_group": "Cmmm", "property": "relaxed structure and formation energy", "method": {"name": "r²SCAN", "program": "dft", "known_error": "On alloys and other crystals with few anions or none in our tests, it missed measured formation enthalpies by 0.05 eV per atom and volumes by 1.5% on average. Its competing phases and elements may have used any of our builds. Put on one zero, their energies agreed within 0.13 meV per atom in nine of ten, but about one magnetic run in fifty ended in another state."}, "notes": ["A learned potential took the relaxation's first steps, and DFT finished it. No distortion of lower symmetry was looked for, except any that an order of spins or orbitals brings, so the crystal may be unstable against one.", "The values with spin–orbit coupling rest on a further run, with no atom moved. All the others leave it out.", "The hull is built from a list of measured and predicted phases of these elements, in the same method. Most of those were relaxed by a learned potential and then loosely by DFT, which in a few left the potential's cell as it was.", "In our tests the cohesive energies of 22 transition metals missed by 0.4 eV per atom on average, and a compound carries its elements' errors in proportion.", "The states at the Fermi level are averaged over about 0.1 eV.", "A label such as Mg1 counts that element's sites, in the structure's order.", "The formation energy is relative to hcp Mg, fcc Rh and grey Sn.", "Our list of phases has no other structure of this formula, so none was compared.", "r²SCAN puts grey tin, the reference for Sn, about 0.1 eV per atom too far below white tin, the metal (against the real difference in Mehl et al., arXiv:2010.07168). So a metal's formation energy can be about 0.1 eV too high for each Sn atom, as our fit to measured intermetallics also finds, with a wide scatter. That changes its energy above the hull only where elemental Sn is a competing phase."], "structure": {"cell": {"a": 4.401, "b": 13.174, "c": 6.207}, "sites": [["Mg", "2a", 0, 0, 0], ["Mg", "4i", 0, 0.3339, 0], ["Mg", "4j", 0, 0.33, 0.5], ["Rh", "4l", 0, 0.5, 0.2514], ["Rh", "8n", 0, 0.1659, 0.249], ["Sn", "2d", 0, 0, 0.5]], "relaxed_in": "r²SCAN", "before_relaxation": {"source": "a calculated one from the Alexandria database", "space_group": "Cmmm", "cell": {"a": 4.437, "b": 13.279, "c": 6.282}, "sites": [["Mg", "2a", 0, 0, 0], ["Mg", "4i", 0, 0.3336, 0], ["Mg", "4j", 0, 0.33, 0.5], ["Rh", "4l", 0, 0.5, 0.2511], ["Rh", "8n", 0, 0.1659, 0.2488], ["Sn", "2d", 0, 0, 0.5]]}}, "values": {"formation_energy_eV_per_atom": -0.574, "energy_above_hull_meV_per_atom": 0, "cohesive_energy_eV_per_atom": 4.28, "band_gap_eV": 0.0, "states_at_fermi_level_per_eV_per_atom": 0.35, "unenhanced_sommerfeld_coefficient_mJ_per_K2_per_mol_of_atoms": 0.83, "density_g_per_cm3": 7.91, "volume_Å3_per_atom": 15.0, "magnetic_order": "none", "formation_energy_with_spin_orbit_eV_per_atom": -0.57, "band_gap_with_spin_orbit_eV": 0.0, "states_at_fermi_level_with_spin_orbit_per_eV_per_atom": 0.35, "dimensions_of_bonding": 3, "is_polar": false, "nearest_neighbours_Å": {"Mg–Rh": 2.66, "Rh–Sn": 2.68}, "neighbours": {"Mg1": "8 Rh (4 at 2.68 and 4 at 2.70 Å), 2 Sn at 3.10 Å and 4 Mg at 3.10 Å", "Mg2": "8 Rh (6 at 2.69 and 2 at 2.70 Å) and 6 Mg (4 at 3.10 and 2 at 3.12 Å)", "Mg3": "8 Rh (2 at 2.66, 4 at 2.70 and 2 at 2.72 Å), 4 Mg (2 at 3.05 and 2 at 3.10 Å) and 2 Sn at 3.14 Å", "Rh1": "2 Sn at 2.69 Å, 6 Mg (2 at 2.69, 2 at 2.70 and 2 at 2.72 Å) and 6 Rh (1 at 3.09, 4 at 3.10 and 1 at 3.12 Å)", "Rh2": "7 Mg at 2.66 to 2.70 Å, 1 Sn at 2.68 Å and 6 Rh (1 at 3.09, 2 at 3.10 and 3 at 3.12 Å)", "Sn": "8 Rh (4 at 2.68 and 4 at 2.69 Å) and 6 Mg (2 at 3.10 and 4 at 3.14 Å)"}, "lowest_mixture_of_other_formulas": [{"formula": "Mg3Rh4Sn", "space_group": "P4/mmm", "share_of_atoms": 0.667, "formation_energy_eV_per_atom": -0.621, "structure_is_from": "OQMD"}, {"formula": "MgRh", "space_group": "Pm-3m", "share_of_atoms": 0.333, "formation_energy_eV_per_atom": -0.467, "structure_is_from": "the Materials Project"}], "energy_above_that_mixture_meV_per_atom": -5}, "notes_on_the_results": {"notes": ["The relaxed crystal is itself among the listed phases, one from Alexandria.", "No lower state came from starting with parallel spins."]}, "run_times": {"relaxation_and_ground_state": ["The learned potential PET-MAD, first guess at the structure, which DFT may not use (12 atoms): 15 s on 4 vCPUs (AMD EPYC).", "r²SCAN single point, 5 runs (12 atoms): from 11 s (200 k-points, light settings) to 27 s (480 k-points) on 4 vCPUs (AMD EPYC), summing to 91 s.", "r²SCAN relaxation, 2 runs (12 atoms): 8 s (192 k-points, 5 steps) and 14 s (480 k-points, 4 steps) on 16 vCPUs (AMD EPYC).", "r²SCAN single point with band energies (12 atoms, 270 k-points, bands at 204 k-points): 15 s on 16 vCPUs (AMD EPYC).", "r²SCAN single point with density of states (12 atoms, 144 k-points, 1,152-point k-mesh for the density of states): 8 s on 16 vCPUs (AMD EPYC).", "r²SCAN+SOC single point with density of states (12 atoms, 144 k-points, 1,152-point k-mesh for the density of states): 31 s on 16 vCPUs (AMD EPYC).", "Together these used 27 vCPU-minutes."]}}